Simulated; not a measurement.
{"fragment": "CF3CHO", "formula": "C2HOF3", "face": "Ir(211)", "about": "Part of a network of reactions for the thermal atomic layer deposition of Ir on itself. The slab was cut from the crystal at rev-vdW-DF2's lattice (a = 3.859 Å), and is 8.5 Å thick, with its lowest 50% of atoms held. It has (111) terraces three atoms wide, between (100) steps. In rev-vdW-DF2's tests of this slab with Cl, CO and an adatom, a finer k-mesh than the energies' moved an energy of adsorption by up to 0.008 eV (0.4%), a wider cell (where the site was the same) by 0.009 eV (0.5%), and more held layers by 0.02 eV (1.2%), where the percentages are of those energies' mean size.", "method": "Plane-wave PAW DFT. rev-vdW-DF2 made the structures and vibrations, from starts that learned potentials proposed, and r²SCAN+rVV10, optB88-vdW and RPBE are single points on those structures. optB88-vdW is close kin to rev-vdW-DF2, so their agreement shows little, and RPBE has no dispersion, so it binds large fragments too weakly. A star marks what is adsorbed. Each fragment is alone in its cell on a clean face, where a film that grows is crowded and rough. Energies are electronic, with no zero-point energy unless they say so. The slab is Ir72, with its lowest 36 atoms held, in a cell of 1.09 nm² by 25 Å, with a dipole correction. Its k-mesh is 2×2 shifted for structures and 3×3 shifted for energies, which are extrapolated from a Gaussian smearing of 0.2 eV. Each energy had a search for lower electronic states. rev-vdW-DF2's also tested for a magnet, and the other methods have spin only where it found one. Free molecules and solids were relaxed in rev-vdW-DF2 too, in cells and meshes of their own, and each method has one cutoff for them and the slab. Atoms count as bonded within 1.22 times the sum of their covalent radii plus 0.1 Å, and hollows of different stacking aren't told apart. Wavenumbers are with the slab held still, so by the reduced mass the stretch of a bond to one of its atoms is too low, by up to about half where that atom is much the lighter.", "search": "The learned potential PET-MAD relaxed 112 starts, which were made by docking it at random sites. It then tried 96 changes to the lowest. Another learned potential relaxed 144 more starts. DFT relaxed 4 of the proposed structures.", "known_errors": ["Against 9 binding energies of H, O and small molecules on Ru, Rh and Ir, derived from measurements, the mean absolute error was 0.33 eV (29% of the mean size) in rev-vdW-DF2, 0.49 (43%) in r²SCAN+rVV10, 0.33 (29%) in optB88-vdW and 0.29 (25%) in RPBE. In rev-vdW-DF2, all of them were too strong. RPBE's error is mostly that of NH₃ and two alkanes, which it binds too weakly or not at all. In rev-vdW-DF2, 7 differences between them of over 0.2 eV (0.61 on average) were 25% off, and 100% had the right sign. So rev-vdW-DF2 missed our pass mark (0.2 eV and 25%, with differences under 50% off and 85% right in sign). Trends between faces are barely tested. No measured case had a halogen, a precursor or a large ligand, or was on Mo or a compound.", "A random 75 early fragments were searched again, about three times as hard and from another seed. In rev-vdW-DF2 that found a state over 0.1 eV lower (3% of a mean formation energy) in 6 of them, by at most 0.8 eV. The larger ones among them had had about 50 to 65 starts on PET-MAD, where later ones have 112."], "first_starts_that_became_something_else_on_PET-MAD": {"CF3CO* + H*": 1}, "adsorption_energy_eV": {"reaction": "CF3CHO(g) → CF3CHO*", "rev-vdW-DF2": -1.89, "r²SCAN+rVV10": -2.22, "optB88-vdW": -1.92, "RPBE": -1.03, "range": "1.19 eV, 67% of their mean size (0.33 eV without RPBE)", "signs": "agree"}, "formation_energy_eV": {"reaction": "H2O(g) + 2 CH4(g) + 3 HF(g) → CF3CHO* + 6 H2(g)", "rev-vdW-DF2": 2.91, "r²SCAN+rVV10": 2.95, "optB88-vdW": 2.76, "RPBE": 4.29, "range": "1.53 eV, 47% of their mean size (0.19 eV without RPBE)", "signs": "agree"}, "desorption": {"about": "Whole, by detailed balance with an ideal gas, assuming that every collision sticks with no barrier, on 15 sites a nm². It may react sooner. The adsorbate's atoms vibrate harmonically on a rigid slab, with imaginary modes and those under 50 cm⁻¹ raised to that, which understates the entropy of what is loosely bound.", "°C": [200, 300, 400], "rev-vdW-DF2_zero_point_change_on_adsorbing_eV": 0.03, "free_energy_of_adsorption_at_10_Pa_eV": {"rev-vdW-DF2": [-0.51, -0.23, 0.05], "r²SCAN+rVV10": [-0.84, -0.56, -0.28], "optB88-vdW": [-0.53, -0.25, 0.03], "RPBE": [0.36, 0.64, 0.92]}, "log10_rate_constant_per_s": {"rev-vdW-DF2": [-1.5, 1.9, 4.2], "r²SCAN+rVV10": [-5.0, -1.0, 1.8], "optB88-vdW": [-1.7, 1.7, 4.0], "RPBE": [7.7, 9.5, 10.7], "range": [12.7, 10.5, 8.9], "range_without_RPBE": [3.5, 2.9, 2.4]}}, "in_rev-vdW-DF2": {"bonded": "O to 1 Ir; C to 1 Ir", "bonds_to_the_slab_Å": {"O1–Ir(s)": [1.96], "C2–Ir(s)": [2.1]}, "own_bonds_Å": {"O1–C2": 1.39, "C2–H3": 1.11, "C2–C4": 1.53, "C4–F5": 1.36, "C4–F6": 1.35, "C4–F7": 1.36}, "bader_charge_e": -0.56, "bader_charges_e": {"O1": -0.9, "C2": 0.42, "H3": 0.08, "C4": 1.74, "F5": -0.64, "F6": -0.64, "F7": -0.62}, "work_function_eV": {"clean": 5.53, "with_it": 5.83}, "d_band_centre_of_the_bonded_atoms_when_clean_eV": -1.9, "largest_move_of_a_slab_atom_Å": 0.07, "wavenumbers_cm-1": "32 50 60 98 165 230 242 395 467 522 547 578 673 830 882 1037 1080 1096 1179 1256 2853", "poses_and_their_eV_above_it_on_the_structures_mesh": [["O to 1 Ir; C to 1 Ir", 0.0], ["O to 1 Ir; C to 1 Ir", 0.02], ["O to 2 Ir; C to 1 Ir", 0.29]], "structure_Å": "O1 0.00 0.00 1.87; C2 1.01 -0.95 1.95; H3 0.67 -1.85 2.50; C4 2.22 -0.37 2.68; F5 3.22 -1.28 2.75; F6 2.71 0.75 2.09; F7 1.89 -0.03 3.95; Ir(s) -0.78 -0.08 0.07; Ir(s) 1.31 -1.81 0.05"}, "run_times": ["a search for a fragment's poses with the learned potential PET-MAD (79 atoms): 775 s on 16 vCPUs (AMD EPYC).", "relaxations with a learned potential, and not DFT (79 atoms): 18 s on one shared H100.", "rev-vdW-DF2 relaxation of a slab, 5 runs (72 to 79 atoms): 37 to 558 s each on 16 vCPUs (AMD EPYC, Intel Xeon).", "rev-vdW-DF2 single point on a slab, with a search for lower electronic states, 3 runs (72 to 79 atoms): 23 to 554 s each on 16 vCPUs (AMD EPYC).", "r²SCAN+rVV10 single point on a slab, with a search for lower electronic states, 2 runs (72 to 79 atoms): 120 to 251 s each on 16 vCPUs (AMD EPYC).", "optB88-vdW single point on a slab, with a search for lower electronic states, 2 runs (72 to 79 atoms): 48 to 95 s each on 16 vCPUs (AMD EPYC, Intel Xeon).", "RPBE single point on a slab, with a search for lower electronic states, 2 runs (72 to 79 atoms): 37 to 65 s each on 16 vCPUs (AMD EPYC).", "rev-vdW-DF2 force constants of an adsorbate by finite differences in the DFT code, 2 runs (79 atoms): 577 to 687 s each on 16 vCPUs (AMD EPYC, Intel Xeon)."]}